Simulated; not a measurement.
{"formula": "Ba3Ga2ZrO8", "space_group": "P-3m1", "property": "surface energy and band edges", "of": {"face": "(1 1 -2 2)", "termination": "Ga, with BaO at 0.26 Å beneath it as cut"}, "method": {"name": "r²SCAN on a slab, with HSE06 for the band edges that are marked so", "program": "dft", "known_error": "In our tests on ten faces, ionisation energies were on average 0.4 eV off in HSE06 and 0.8 in r²SCAN, and up to 1.1 and 1.7 too low (MgO), and seven faces' affinities 0.3 and 0.4 eV off on average, and up to 0.9 and 1.2; the surface energy is untested."}, "notes": ["The band edges are the crystal's own, and leave out the face's states in the gap.", "The cut breaks 20.9 Ba–O (2.40 to 3.37 Å), 4.2 Ga–O (1.88 Å) and 2.1 Zr–O (2.09 Å) bonds per nm², for the two new faces together.", "The slab is bare and stoichiometric. A learned potential (PET-OMat) chose its cut and starting positions, from which r²SCAN relaxed it, with its middle held. A reconstruction may have been missed.", "The remaining notes are on the crystal's structure and ground state.", "The gap in r²SCAN is typically 20 to 30% too narrow, by our tests."], "caution": "Some of these results are doubtful; see the notes after them.", "values": {"surface_energy_J_per_m2": 0.93, "ionisation_energy_eV": 4.81, "electron_affinity_eV": 0.32, "ionisation_energy_hse06_eV": 5.47, "electron_affinity_hse06_eV": 0.05, "gap_at_face_eV": 3.48, "empty_surface_states_below_conduction_bottom_eV": 1.02, "tensile_surface_stress_averaged_over_directions_N_per_m": 0.3, "outer_atoms_move_out_from_slab_middle_A": {"Ga": -0.69}}, "structure": {"cell": {"a": 5.83, "c": 7.465}, "sites": [["Ba", "1a", 0, 0, 0], ["Ba", "2d", "1/3", "2/3", 0.3352], ["Ga", "2d", "1/3", "2/3", 0.7774], ["Zr", "1b", 0, 0, 0.5], ["O", "2d", "1/3", "2/3", 0.0143], ["O", "6i", 0.1661, 0.8339, 0.6682]], "relaxed_in": "r²SCAN", "starting_structure": "a calculated one from the Alexandria database", "slab": {"atoms": 112, "thickness_A": 18.4, "surface_cell": {"a": 9.47, "b": 10.1, "gamma": 90.0}}}, "ground_state": {"method": "r²SCAN", "program": "dft", "energy_above_hull_meV_per_atom": 44, "magnetic_order": "none"}, "notes_on_the_results": {"notes": ["Relaxing forms new Ga–O bonds of 1.80 Å in place of severed ones.", "It moves Ga atoms by up to 1.2 Å, so the values are of a face that has rearranged, and may no longer end as it was cut.", "Relaxed in a learned potential, the crystal itself gains a little by distorting, which may have lowered this surface energy by up to 0.08 J/m².", "The lowest of the face's empty states lies only 1.34 eV under the vacuum level, and so may reach well outside the face."]}, "run_times": {"this_property": ["The learned potential PET-OMat, first guess at the structure, which DFT may not use (14 atoms): 15 s on 4 vCPUs (AMD EPYC).", "The learned potential PET-OMat, screening and relaxations of candidate slabs, 3 runs (at most 128 atoms): from 97 s (1 face) to 10 min (12 faces) on 16 vCPUs (AMD EPYC), summing to 16 min.", "r²SCAN relaxation in a fixed cell, 6 runs (cell with vacuum): from 18 s (42 atoms, 9 k-points, 6 steps) to 2.1 min (112 atoms, 4 k-points, 8 steps) on 16 vCPUs (Intel Xeon), summing to 6.1 min.", "r²SCAN single point, 7 runs (cell with vacuum): from 12 s (42 atoms, 12 k-points) to 1.9 min (112 atoms, 6 k-points) on 16 vCPUs (Intel Xeon), summing to 5.9 min.", "r²SCAN single point, 5 runs: from 17 s (14 atoms, 66 k-points) to 42 s (56 atoms, 3 k-points, cell with vacuum) on 4 vCPUs (Intel Xeon), summing to 2.1 min.", "r²SCAN single point with band energies, 3 runs (cell with vacuum): from 92 s (56 atoms, 12 k-points, bands at 22 k-points) to 2.9 min (112 atoms, 6 k-points, bands at 14 k-points) on 16 vCPUs (Intel Xeon), summing to 6.8 min.", "r²SCAN single point with band energies (14 atoms, 36 k-points, bands at 1 k-point): 8 s on 4 vCPUs (Intel Xeon).", "HSE06 single point with band energies (14 atoms, 36 k-points, bands at 1 k-point): 27 s on 16 vCPUs (Intel Xeon).", "HSE06 single point, 3 runs (cell with vacuum): from 52 s (56 atoms, 3 k-points) to 3.1 min (70 atoms, 4 k-points) on 16 vCPUs (Intel Xeon), summing to 5.0 min.", "Together these used 11 vCPU-hours.", "These runs were for 3 cuts of its faces together."]}}